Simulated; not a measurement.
{"fragment": "WCl5", "formula": "WCl5", "covered_by": "N(CH3)2*, 4 in the cell, or 3.2 a nm²", "face": "tetragonal WSi₂(112)", "about": "Part of a network of reactions for the thermal atomic layer deposition of WSi2 on itself. The slab was cut from the crystal at rev-vdW-DF2's lattice (a = 3.226, c = 7.858 Å), and is 8.4 Å thick, with its lowest 57% of atoms held and Si outermost. In rev-vdW-DF2 it had the lowest surface energy of 19 endings of 9 low-index faces that aren't polar, each in its smallest cell, at chemical potentials midway between those of the film's equilibria with its two neighbouring solids. In rev-vdW-DF2's tests of this slab with Cl, CO and an adatom, a finer k-mesh than the energies' moved an energy of adsorption by up to 0.005 eV (0.3%), a wider cell (where the site was the same) by 0.04 eV (2.4%), and more held layers by 0.09 eV (5.5%), where the percentages are of those energies' mean size. Its outer atoms shift off their symmetric places, in patterns that lie within 0.02 eV a cell of one another. The film is taken to be this form of the crystal, though it may grow in another, or be amorphous.", "method": "Plane-wave PAW DFT in our DFT code. rev-vdW-DF2 made the structures and vibrations, from starts that learned potentials proposed, and r²SCAN+rVV10, optB88-vdW and RPBE are single points on those structures. optB88-vdW is close kin to rev-vdW-DF2, so their agreement shows little. RPBE has no dispersion, so it binds large fragments too weakly, to the slab and to each other. A star marks what is adsorbed. Energies are electronic, with no zero-point energy unless they say so. PET-MAD ran with D3 dispersion. The slab is W24Si60, with its lowest 48 atoms held, in a cell of 1.24 nm² by 27.5 Å, with a dipole correction. Its k-mesh is 2×2 shifted for structures and 3×3 for energies, which are extrapolated from a Gaussian smearing of 0.2 eV. Each energy had a search for lower electronic states. rev-vdW-DF2's also tested for a magnet, and the other methods have spin only where it found one. In a bond or a structure the slab's atoms are marked (s) and the layer's (l), and z is from the slab's highest atom under the layer alone. Atoms count as bonded within 1.22 times the sum of their covalent radii plus 0.1 Å, and hollows of different stacking aren't told apart. Wavenumbers are with the slab held still, so by the reduced mass the stretch of a bond to one of its atoms is too low, by up to about half where that atom is much the lighter. The layer is held still too, so the stretch of a heavy atom's bond to one of its light atoms can be several times too low. The layer's copies are spectators, and whatever the equation names is added to them. Every structure has that same count, which stay whole on the slab but are arranged anew, and its energy is taken against the layer alone, as its own search arranged it, which needn't be the lowest way. What is added can squeeze the spectators into the rest of a small cell, which can cost more than on a wide face at this coverage. Only a metal atom that is added, bare or in a complex, may bond to spectators, and not if one of its ligands is their like. Any other bond to one counts as another species, and so as another step. Whether such a layer would form, or last at a process's temperature, isn't tested here.", "the_layer_alone_in_rev-vdW-DF2": {"copies_by_their_bonds": {"N to 1 Si": 4}}, "known_errors": ["Against 9 binding energies of H, O and small molecules on Ru, Rh and Ir, derived from measurements, the mean absolute error was 0.33 eV (29% of the mean size) in rev-vdW-DF2, 0.49 (43%) in r²SCAN+rVV10, 0.33 (29%) in optB88-vdW and 0.29 (25%) in RPBE. In rev-vdW-DF2, all of them were too strong. RPBE's error is mostly that of NH₃ and two alkanes, which it binds too weakly or not at all. In rev-vdW-DF2, 7 differences between them of over 0.2 eV (0.61 on average) were 25% off, and 100% had the right sign. So rev-vdW-DF2 missed our pass mark (0.2 eV and 25%, with differences under 50% off and 85% right in sign). Trends between faces are barely tested. No measured case had a halogen, a precursor or a large ligand, or was on Mo or a compound.", "In all 26 whole reactions that were checked against tabulated enthalpies (of metal halides, carbonyls and RuO₄), all four methods put the way from the gaseous precursor to the film too far uphill, by a mean 1.6 to 1.9 eV a molecule (47% to 57% of the mean size). Their spread doesn't show this error, and how it's shared among the steps is unknown.", "That check is of clean faces. Among spectators only two values were checked, water's binding among O on Ru and CO's barrier to burning among O on Rh (with 0.44 of a layer, against the measured 0.5), and the mean absolute error was 0.18 eV (20% of the mean size) in rev-vdW-DF2, 0.33 (37%) in r²SCAN+rVV10, 0.18 (21%) in optB88-vdW and 0.27 (30%) in RPBE. These are too few for a pass.", "A lower arrangement may exist. A fragment that is no step's reactant has seldom had such a start.", "Of 161 random states and tops on covered faces, a search twice as long from another seed found one lower by over 0.1 eV for 29 (18%), by 1.12 eV at most, and only a higher one for 25. It found one for 1 of the 2 that had none.", "In 14 random cases with no spin in the narrower cells, VASP's r²SCAN+rVV10 gave the saddles' heights over their two ends within 0.008 eV of this program's on average (1.0% of their mean size), and 0.04 eV at worst."], "search": "The learned potential PET-MAD relaxed 56 starts, and then 32 changes to the lowest. The starts brought the free molecule down onto the layer or into a hole in it, or took its poses from the clean face, so a lower form may lie behind a barrier. Some were set aside, as it broke up (1 start). Another learned potential relaxed the lowest again. DFT relaxed 5 of the proposed structures.", "reaction": "WCl5(g) → WCl5*", "its_energy_eV": {"covered": {"rev-vdW-DF2": -1.96, "r²SCAN+rVV10": -1.95, "optB88-vdW": -2.07, "RPBE": 0.78, "range": "2.85 eV, 169% of their mean size (0.12 eV without RPBE)", "signs": "differ, but only by RPBE's"}, "clean": {"rev-vdW-DF2": -2.9, "r²SCAN+rVV10": -3.2, "optB88-vdW": -2.88, "RPBE": -1.32}}, "rise_from_the_clean_face_eV": {"rev-vdW-DF2": 0.94, "r²SCAN+rVV10": 1.25, "optB88-vdW": 0.82, "RPBE": 2.1, "range": "1.28 eV, 100% of their mean size (0.43 eV without RPBE)", "signs": "agree"}, "entrance": "PET-MAD pressed the molecule through the layer onto the slab and lifted it off in several ways, and DFT relaxed only the highest point of the lowest one or two, with the height of its centre held and springs that keep its bonds from stretching far, which can raise it. A point whose layer then moved by over 0.8 Å is passed over, so the easiest way in may be lower. It lay 5.1 Å from the slab, and at -0.58 eV against the free molecule in rev-vdW-DF2. So no clear barrier over the gas was seen, but the potential may hide one further in. The layer moved by up to 0.4 Å in that relaxation, so a point further in may lie higher.", "in_rev-vdW-DF2": {"bonded": "W to 2 Si; Cl to 1 Si (×2)", "bonded_on_the_clean_face": "W to 2 Si and 1 W; Cl to 1 Si (×4)", "bonds_to_the_slab_Å": {"W1–Si(s)": [2.55, 2.6], "Cl4–Si(s)": [2.7], "Cl6–Si(s)": [2.21]}, "own_bonds_Å": {"W1–Cl2": 2.4, "W1–Cl3": 2.31, "W1–Cl4": 2.36, "W1–Cl5": 2.35, "W1–Cl6": 2.68}, "bader_charge_e": -1.19, "bader_charges_e": {"W1": 1.53, "Cl2": -0.53, "Cl3": -0.51, "Cl4": -0.51, "Cl5": -0.52, "Cl6": -0.66}, "work_function_eV": {"the_layer_alone": 3.76, "with_it": 4.83}, "to_the_nearest_spectators_Å": ["Cl3–H(l) 2.44", "Cl6–H(l) 2.57", "Cl5–H(l) 2.71"], "structure_Å": "W1 0.00 0.00 1.82; Cl2 0.40 -0.01 4.18; Cl3 -1.15 -1.97 2.21; Cl4 -1.60 1.63 2.42; Cl5 1.90 1.39 1.79; Cl6 2.08 -1.68 2.02; Si(s) -0.07 -1.06 -0.56; Si(s) -0.70 1.50 -0.12; Si(s) 2.50 -1.80 -0.15; H(l) -3.11 -3.23 2.95; H(l) 1.22 -4.09 1.88; H(l) 4.12 0.35 2.94"}, "run_times": ["a search for a fragment's layers with the learned potential PET-MAD (165 atoms): 5,395 s on 16 vCPUs (AMD EPYC).", "anneals by molecular dynamics, and relaxations with a learned potential, and not DFT (120 atoms): 59 s on one shared H100.", "relaxations with a learned potential, and not DFT, 2 runs (120 to 126 atoms): 2 to 3 s each on one shared H100.", "rev-vdW-DF2 relaxation of a slab in our DFT code, 10 runs (120 to 126 atoms): 195 to 857 s each on 16 vCPUs (AMD EPYC, Intel Xeon).", "rev-vdW-DF2 single point on a slab in our DFT code, with a search for lower electronic states, 6 runs (120 to 126 atoms): 23 to 488 s each on 16 vCPUs (AMD EPYC, Intel Xeon).", "a search for a fragment's poses with the learned potential PET-MAD (90 atoms): 1,185 s on 16 vCPUs (AMD EPYC).", "a search for a fragment's poses among spectators with the learned potential PET-MAD (126 atoms): 1,754 s on 16 vCPUs (Intel Xeon).", "r²SCAN+rVV10 single point on a slab in our DFT code, with a search for lower electronic states, 3 runs (120 to 126 atoms): 237 to 355 s each on 16 vCPUs (Intel Xeon).", "optB88-vdW single point on a slab in our DFT code, with a search for lower electronic states, 3 runs (120 to 126 atoms): 49 to 110 s each on 16 vCPUs (AMD EPYC, Intel Xeon).", "RPBE single point on a slab in our DFT code, with a search for lower electronic states, 3 runs (120 to 126 atoms): 39 to 43 s each on 16 vCPUs (AMD EPYC).", "rev-vdW-DF2 single point on a slab in our DFT code, with a search for lower electronic states, 2 runs (126 atoms): 175 to 406 s each on 32 vCPUs (AMD EPYC, Intel Xeon).", "rev-vdW-DF2 force constants of an adsorbate by finite differences in our DFT code (126 atoms): 1,409 s on 16 vCPUs (Intel Xeon).", "rev-vdW-DF2 relaxation with a molecule's height held in our DFT code, with the learned potential PET-MAD choosing the steps, 2 runs (126 atoms): 304 to 663 s each on 16 vCPUs (AMD EPYC, Intel Xeon).", "r²SCAN+rVV10 single point on a slab in our DFT code, with a search for lower electronic states (126 atoms): 472 s on 32 vCPUs (AMD EPYC).", "optB88-vdW single point on a slab in our DFT code, with a search for lower electronic states (126 atoms): 290 s on 32 vCPUs (AMD EPYC).", "RPBE single point on a slab in our DFT code, with a search for lower electronic states (126 atoms): 113 s on 32 vCPUs (AMD EPYC)."]}